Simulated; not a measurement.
{"formula": "BaNdMn2O5", "space_group": "P4/mmm", "property": "plasma frequency and Fermi velocity", "method": {"name": "r²SCAN+U (U = 1.7 eV on Mn)", "program": "Our DFT code and BoltzTraP2 26.3.1", "known_error": "In our tests on 28 metals, its plasma frequencies missed the measured ones by 13% in the median and were mostly too high, most of all in the magnets Fe and FeSn, at 1.7 and 2.6 times the measured."}, "notes": ["BoltzTraP2 interpolated the bands from 405 irreducible k-points. The sums over the Fermi surface are at 300 K, without spin–orbit coupling. The plasma frequency is Drude's, unscreened. All electrons are taken to have one mean free path λ, which isn't calculated. Correlations that make electrons heavier are left out.", "These figures depend on the U, and this method can leave a real Mott insulator metallic.", "These are the figures of the magnetic order that is given, and can change much with that order.", "The remaining notes are on the crystal's structure and ground state.", "Nd is calculated as trivalent, with its 4f electrons held in the core, so their moment and levels are left out. Its PAW file is pslibrary's, regenerated with an added f projector that was set by agreement with VASP.", "r²SCAN+U can choose the wrong magnetic order, or give one to a crystal that really has none."], "caution": "Some of these results are doubtful; see the notes after them.", "structure": {"cell": {"a": 3.981, "c": 7.709}, "sites": [["Ba", "1a", 0, 0, 0], ["Nd", "1b", 0, 0, 0.5], ["Mn", "2h", 0.5, 0.5, 0.2614], ["O", "1c", 0.5, 0.5, 0], ["O", "4i", 0, 0.5, 0.3057]], "relaxed_in": "r²SCAN+U (U = 1.7 eV on Mn)", "starting_structure": "a calculated one from the Materials Project"}, "values": {"plasma_frequency_eV": 2.64, "rms_fermi_velocity_1e5_m_per_s": 6.63, "resistivity_times_mean_free_path_1e-16_ohm_m2": 46.5, "lowest_plasma_frequency_eV": 0.03, "highest_plasma_frequency_eV": 3.24, "resistivity_times_mean_free_path_along_best_axis_1e-16_ohm_m2": 31.0, "resistivity_times_mean_free_path_along_worst_axis_1e-16_ohm_m2": null}, "ground_state": {"method": "r²SCAN+U", "program": "our DFT code", "energy_above_hull_meV_per_atom": 0, "magnetic_order_without_4f_moments": "antiferromagnetic", "kind_of_order_is_decided_in_this_method": false}, "notes_on_the_results": {"notes": ["The plasma frequency is 3.24 eV in the ab plane and 0.03 along c, with a root mean square of 2.64. On their own k-mesh, these sums have 0.083 states per eV and atom at the Fermi level.", "The resistivity times λ is 31.0 × 10⁻¹⁶ Ω m² in the ab plane and over 100000 along c, with a harmonic mean of 46.5. A product of over 999 isn't given as a value, since it is only rough, and the k-mesh's noise can make it far too low.", "A plasma frequency under 0.2 eV may be mostly the k-mesh's noise.", "The remaining notes are on the crystal's structure and ground state.", "The Mn ions lie on a symmetry axis and, by a rough count from the net moment, may have their d level partly filled, and no run started from a Jahn–Teller distortion that alternates from ion to ion. So r²SCAN+U could have missed a gap that needs such a distortion, or an order of the orbitals or charges.", "The crystal comes out as a metal with its U, which suits insulators: a U favours moments, and an order of charges or orbitals that would open a gap can be missed."]}, "run_times": {"this_property": ["Our DFT code, r²SCAN+U single point with band energies, 5 runs (9 atoms, 810 k-points, spin-polarised): from 18 s (bands at 72 k-points) to 34 s (bands at 320 k-points) on 16 vCPUs (AMD EPYC), summing to 2.2 min.", "BoltzTraP2, band interpolation and Boltzmann transport, 3 runs (9 atoms, 2 bands): from 3 s (72 irreducible k-points) to 4 s (405 irreducible k-points) on 4 vCPUs (Intel Xeon), summing to 10 s.", "Together these used 35 vCPU-minutes."]}}